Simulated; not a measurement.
{"formula": "MgGa2Ge2", "space_group": "P-3m1", "property": "plasma frequency and Fermi velocity", "method": {"name": "r²SCAN", "program": "The DFT code and BoltzTraP2 26.3.1", "known_error": "In our tests on 28 metals, its plasma frequencies missed the measured ones by 13% in the median and were mostly too high, most of all in the magnets Fe and FeSn, at 1.7 and 2.6 times the measured."}, "notes": ["BoltzTraP2 interpolated the bands from 1785 irreducible k-points. The sums over the Fermi surface are at 300 K, without spin–orbit coupling. The plasma frequency is Drude's, unscreened. All electrons are taken to have one mean free path λ, which isn't calculated. Correlations that make electrons heavier are left out."], "values": {"plasma_frequency_eV": 3.78, "rms_fermi_velocity_1e5_m_per_s": 6.7, "resistivity_times_mean_free_path_1e-16_ohm_m2": 24.0, "lowest_plasma_frequency_eV": 3.09, "highest_plasma_frequency_eV": 4.09, "resistivity_times_mean_free_path_along_best_axis_1e-16_ohm_m2": 20.3, "resistivity_times_mean_free_path_along_worst_axis_1e-16_ohm_m2": 37.4}, "structure": {"cell": {"a": 4.089, "c": 6.915}, "sites": [["Mg", "1a", 0, 0, 0], ["Ga", "2d", "1/3", "2/3", 0.3649], ["Ge", "2d", "1/3", "2/3", 0.7604]], "relaxed_in": "r²SCAN", "starting_structure": "a calculated one from the Alexandria database"}, "ground_state": {"method": "r²SCAN", "program": "dft", "energy_above_hull_meV_per_atom": 78, "magnetic_order": "none"}, "notes_on_the_results": {"notes": ["The plasma frequency is 4.09 eV in the ab plane and 3.09 along c, with a root mean square of 3.78. On their own k-mesh, these sums have 0.24 states per eV and atom at the Fermi level.", "The resistivity times λ is 20.3 × 10⁻¹⁶ Ω m² in the ab plane and 37.4 along c, with a harmonic mean of 24.0."]}, "run_times": {"this_property": ["r²SCAN single point with band energies, 5 runs (5 atoms, 450 k-points): from 5 s (bands at 101 k-points) to 19 s (bands at 320 k-points) on 4 vCPUs (AMD EPYC), summing to 55 s.", "r²SCAN single point with band energies, 2 runs (5 atoms, 450 k-points): 8 s (bands at 664 k-points) and 14 s (bands at 1,785 k-points) on 16 vCPUs (Intel Xeon).", "BoltzTraP2, band interpolation and Boltzmann transport, 4 runs (5 atoms, 5 bands): from 10 s (264 irreducible k-points) to 33 s (1,785 irreducible k-points) on 4 vCPUs, summing to 66 s.", "Together these used 14 vCPU-minutes."]}}